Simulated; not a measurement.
{"title": "Selective deposition: binding and first reactions of aniline on Si(110), with one H on each top Si atom", "notation": "A star marks what is bound to the surface.", "series": [{"series": "Selective deposition: aniline on each surface", "what_changes": "the surface"}, {"series": "Selective deposition: each inhibitor on Si(110), with one H on each top Si atom", "what_changes": "the inhibitor"}], "method": {"slab": "The slab was cut from the bulk crystal, with 5 atomic layers and an H-capped back. The lowest layer and its H are held. For this record DFT relaxed all but the 24 held atoms of the slab's 84 (Si₆₀H₂₄), in a periodic cell of 11.53 by 10.87 Å at 90° (1.25 nm²) that is 30 Å high.", "dft": "Plane-wave PAW DFT in our DFT code, with a cutoff of 510 eV (around which the plane waves fade out), a 2×2 mesh of k-points shifted from Γ by 0.5 and 0.5 of a step, Gaussian smearing of 0.01 eV and a dipole correction. Each gas is one molecule in a box, at the same cutoff. Structures were converged on r²SCAN+rVV10's own forces, to 0.03 eV/Å unless a doubt says otherwise, by our optimiser, in which a learned potential only chooses the next point. Each energy is then a single point with a search for lower electronic states, magnetic ones included. The values in HSE06-D3(BJ), optB88-vdW, rev-vdW-DF2 and ωB97M-V are such single points on r²SCAN+rVV10's structures, and not those methods' own minima or saddles. VASP 6.6.1 repeated r²SCAN+rVV10's single points, with its own PAW datasets and a cutoff of 600 eV.", "search_for_poses": "Poses of the whole molecule were proposed by the learned potential PET-MAD-S 1.6.0 and another learned potential, from 240 starts and by brief heating. DFT relaxed 6 of the lowest. The bound state is the lowest that stayed whole, of those and of the reactions' own starts, and a lower one may exist.", "search_for_reactions": "The sorts of reaction were chosen by rule, from the molecule's groups and the face's sites. Each was searched with the potential PET-MAD (PET-MAD-S 1.6, learned from r²SCAN without spin), with D3(BJ) added, from many docked starts at a few sites of each kind and from the lowest poses, by climbing from half-made bonds and by driving them. A second search with a learned potential proposed further paths. DFT followed the likeliest paths of the likeliest sorts, going by their tops and by how firmly their products are held. A product is its own path's, and a lower one may lie at another site. A saddle has a negative curvature in DFT, and was followed down on both sides. No barrier was searched for between the gas, the bound state and a path's own start. A lower path, or another reaction altogether, may exist.", "warnings": "The optimiser's points go through the program's interface for dynamics, which can warn of a trajectory's energy whenever the search jumps to an unrelated structure. A real change of electronic state at a given structure shows against its single point, and is then listed as a doubt.", "states": "All of these are r²SCAN+rVV10's, unless a key names another method. An atom's number is its place in the cell, and a bonded neighbour is any atom within about 1.3 times the sum of the covalent radii, which at a saddle can be a mere contact. Energies count from the surface before the step, with any arriving gas far away. An imaginary wavenumber is from DFT's curvature along a direction that the optimiser's model gave, so its size is a lower limit. Bader's charges are left out where their basins were doubtful, and on a slab with covalent bonds between like atoms, where their signs can mislead. Löwdin's are on another scale, and are too positive by the electrons that their orbitals miss, as their mean shows. A slab's gap and edges are those of the whole thin slab at its k-points, surface states and underside included, so they aren't the material's own. Those points omit Γ, so they can overstate even the slab's gap, and serve only to compare states. Where a molecule has no bound empty level, its LUMO is a state of its box. The dipole is the whole cell's, and is positive where its positive end is on top. Lists of vibrations hold the other atoms still, and so can give a smaller imaginary one. Positions are those of the molecule and the atoms that hold it, with the vacuum along +z."}, "known_errors": ["This method's transition states missed our check against measurements: r²SCAN+rVV10 put 18 of 19, mostly of small molecules on silicon and metals, lower against the gas than experiments do, and was off by 0.38 eV on average (76% of their mean size, or 3.7 decades in a rate at 250 °C), and rev-vdW-DF2 by 0.30 eV (59%). A second check judged r²SCAN+rVV10's mean errors by pass marks that we fixed beforehand. Its measurements are mostly of small molecules, and its desorptions mostly of weakly bound ones, near 200 K. The 55 free-energy barriers to desorption from metals were 22% off, mostly too high, which passes, but is no better than guessing one value for all (rev-vdW-DF2 was 30% off, mostly too low, and misses). Without Au and Ag r²SCAN+rVV10's error is 32%, which would miss. The 31 on bare oxides and graphite were 18% off, which passes (rev-vdW-DF2 was 29% off, and misses). The 20 prefactors of desorption were 1.5 decades off, mostly too high, which only just passes, but is no better than guessing one value for all. The 16 free-energy barriers to a first reaction on metals were 26% off, mostly too low, which misses (rev-vdW-DF2 was 26% off, mostly too low, and misses). The 14 free-energy barriers to a layer's decomposition on metals were 51% off, mostly too high, which misses, and is no better than guessing one value for all (rev-vdW-DF2 was 50% off, and misses). The worst was four times too high, in a perfect layer that left its fragments no free site, and 3 more layers gave no value. The 10 chances that a precursor reacts at a collision were 4.2 decades off, too high in 8, which misses, and is no better than guessing one value for all (rev-vdW-DF2 was 4.0 decades off, too high in 8, and misses). About half of those references are our estimates from the dose that saturates a face, whereas the calculation is for its best site. The 12 chances that H₂ or CH₄ reacts at a collision with a metal were 1.6 decades off, too high in 12, which passes (rev-vdW-DF2 was 1.0 decades off, too high in 10, and passes). The 43 full layers' densities were 27% off, which misses. On metals the outcome was right for 42 of 43 molecules that react on heating, and 18 of 27 that leave whole, which misses. Another 5 of its slowest cases hadn't ended. No rate was checked for a precursor of Mo, Ru or Hf, on a native oxide, or for any precursor on a layer.", "In r²SCAN+rVV10, 39 bound states moved by 0.02 eV on average (1% of the binding), and by 0.2 eV at most. The tops of 34 fastest reactions moved by 0.11 eV (11% of the barrier): four were lower by 0.1 to 0.5 eV, and three were higher, the worst by 0.8 and 1.2 eV. Once a slower reaction's top fell by 0.5 eV, which made it the fastest. Both searches share their potentials and their rules for sites, so they can miss the same path.", "Outside the rates, energies are electronic ones, extrapolated to no smearing, with no zero-point, thermal or entropy terms and no spin–orbit coupling. They hold for this slab and coverage, and the slab's size wasn't varied for this case.", "The face is one ideal slab, without steps, defects or impurities other than any that its description names, and it carries one such molecule in each cell.", "These are calculated steps on ideal slabs, and no forecast of whether or where a film grows, even where the methods agree. A rule that we built on such steps called 22 of 50 published cases of selective deposition rightly (44%), where always saying “no selectivity” gets 25."], "binding": {"value": {"quantity": "adsorption energy, which is negative where it binds. With its sign turned it's the barrier to desorption, if none lies in the way of adsorption", "eV": {"r²SCAN+rVV10": -0.49, "HSE06-D3(BJ)": -0.57, "optB88-vdW": -0.61, "rev-vdW-DF2": -0.48, "ωB97M-V": -0.58, "r²SCAN+rVV10 in VASP": -0.5}, "agreement": "The slab's 5 methods with dispersion agree on the sign, and span 0.13 eV, or 27% of r²SCAN+rVV10's value."}, "relaxed_poses_above_the_lowest_in_r²SCAN+rVV10_eV": "0.00, 0.00, 0.00, 0.01, 0.02, 0.02. These are the relaxations' own energies, before any search for a lower magnetic state.", "held_by": "no bond or hydrogen bond, going by distances", "shortest_distances_Å": {"its C to the face's H": 2.67}, "states": {"the surface alone": {"bonded_neighbours_Å": {"H73": "Si49 1.50", "H80": "Si56 1.50"}, "loewdin_charges_e": {"H73": -0.05, "H80": -0.05, "mean of all atoms": 0.04}, "gap_eV": {"r²SCAN+rVV10": 2.07, "HSE06-D3(BJ)": 2.5}, "band_edges_from_the_vacuum_eV": {"r²SCAN+rVV10": {"highest_filled": -5.3, "lowest_empty": -3.23}, "HSE06-D3(BJ)": {"highest_filled": -5.52, "lowest_empty": -3.02}}, "dipole_e_Å": 0.0}, "the free molecule": {"bonded_neighbours_Å": {"N85": "H92 1.01, H93 1.01, C86 1.39", "C89": "H96 1.08, C90 1.39, C88 1.39", "H92": "N85 1.01"}, "loewdin_charges_e": {"N85": -0.55, "C89": -0.16, "H92": 0.33, "mean of all atoms": 0.04}, "homo_lumo_gap_eV": {"r²SCAN+rVV10": 4.29, "HSE06-D3(BJ)": 5.05}}, "the bound molecule": {"bonded_neighbours_Å": {"H73": "Si49 1.49", "H80": "Si56 1.50", "N85": "H93 1.01, H92 1.01, C86 1.38", "C89": "H96 1.08, C88 1.39, C90 1.39", "H92": "N85 1.01"}, "loewdin_charges_e": {"H73": -0.04, "H80": -0.08, "N85": -0.53, "C89": -0.16, "H92": 0.33, "mean of all atoms": 0.04}, "gap_eV": {"r²SCAN+rVV10": 2.03, "HSE06-D3(BJ)": 2.49}, "dipole_e_Å": -0.1}}, "vibrations": {"method": "r²SCAN+rVV10, harmonic, with imaginary wavenumbers written as negative", "moving_atoms": "C6H7N", "zero_point_energy_less_the_reactants_eV": 0.02, "wavenumbers_per_cm": [3648, 3544, 3183, 3165, 3160, 3144, 3143, 1650, 1636, 1615, 1526, 1497, 1380, 1362, 1311, 1196, 1176, 1135, 1064, 1047, 1013, 988, 971, 884, 835, 830, 763, 711, 632, 577, 535, 505, 417, 389, 331, 235, 93, 81, 63, 47, 31, 27]}, "positions_Å": "Si49 5.77 4.07 14.89; Si56 3.85 5.42 14.88; H73 5.77 3.12 16.03; H80 3.83 6.32 16.07; N85 5.75 6.44 18.38; C86 5.75 5.05 18.40; C87 4.54 4.35 18.43; C88 4.54 2.96 18.51; C89 5.73 2.25 18.56; C90 6.93 2.95 18.53; C91 6.95 4.33 18.45; H92 4.92 6.87 18.01; H93 6.60 6.86 18.02; H94 3.60 4.89 18.40; H95 3.59 2.43 18.53; H96 5.73 1.17 18.62; H97 7.87 2.41 18.57; H98 7.89 4.87 18.44"}, "reactions": [{"sort": "scission of its N–H bond", "equation": "aniline → NHPh* + H*, by N–H scission, opening one of the face's Si–Si bonds", "reacting_bonds": {"where_the_path's_search_began": "with the molecule's H brought to a Si atom bonded to four Si, and its N to a SiH bonded to three Si, across the bond between those", "bonds_to_form": ["H92–Si37", "N85–Si55"], "bonds_to_break": ["N85–H92", "Si37–Si55"]}, "outcome": "Two saddles were found on the path.", "values": [{"quantity": "barrier, from the bound molecule to the highest saddle", "eV": {"r²SCAN+rVV10": 1.58, "HSE06-D3(BJ)": 1.59, "optB88-vdW": 1.55, "rev-vdW-DF2": 1.51, "ωB97M-V": 1.7, "r²SCAN+rVV10 in VASP": 1.58}, "agreement": "The slab's 5 methods with dispersion span 0.19 eV, or 12% of r²SCAN+rVV10's value."}, {"quantity": "energy of the highest saddle, from the reactants apart", "eV": {"r²SCAN+rVV10": 1.1, "HSE06-D3(BJ)": 1.01, "optB88-vdW": 0.94, "rev-vdW-DF2": 1.03, "ωB97M-V": 1.12, "r²SCAN+rVV10 in VASP": 1.08}, "agreement": "The slab's 5 methods with dispersion agree on the sign, and span 0.18 eV, or 16% of r²SCAN+rVV10's value."}, {"quantity": "reaction energy with all the products on the surface, from the reactants apart", "eV": {"r²SCAN+rVV10": -0.07, "HSE06-D3(BJ)": -0.05, "optB88-vdW": -0.26, "rev-vdW-DF2": -0.07, "ωB97M-V": -0.22, "r²SCAN+rVV10 in VASP": -0.08}, "agreement": "The slab's 5 methods with dispersion agree on the sign, and span 0.21 eV, about a value near zero."}], "notes": ["HSE06-D3(BJ)'s values are less sure, since the program warned of saddle 2 (dispersion reference change)."], "states": [{"state": "the path's start", "is": "a minimum", "energy_eV": -0.47, "lengths_Å": {"H92–Si37": 6.34, "N85–Si55": 4.97, "N85–H92": 1.01, "Si37–Si55": 2.34}, "bonded_neighbours_Å": {"Si37": "Si34 2.34, Si55 2.34, Si44 2.35, Si46 2.35", "Si55": "H79 1.49, Si37 2.34, Si54 2.34, Si50 2.34", "N85": "H92 1.01, H93 1.01, C86 1.39", "H92": "N85 1.01"}, "loewdin_charges_e": {"Si37": 0.03, "Si55": 0.15, "N85": -0.54, "H92": 0.33, "mean of all atoms": 0.04}, "gap_eV": {"r²SCAN+rVV10": 2.06, "HSE06-D3(BJ)": 2.5}, "dipole_e_Å": 0.24}, {"state": "saddle 1", "is": "a saddle", "energy_eV": 0.84, "lengths_Å": {"H92–Si37": 3.25, "N85–Si55": 2.39, "N85–H92": 1.02, "Si37–Si55": 2.5}, "angles_deg": {"N85–H92–Si37": 84, "Si55–Si37–H92": 58, "H92–N85–Si55": 106, "Si37–Si55–N85": 85}, "imaginary_wavenumber_per_cm": 95, "bonded_neighbours_Å": {"Si37": "Si44 2.37, Si46 2.38, Si34 2.40, Si55 2.50", "Si55": "H79 1.51, Si50 2.34, Si54 2.34, Si37 2.50", "N85": "H93 1.02, H92 1.02, C86 1.41", "H92": "N85 1.02"}, "loewdin_charges_e": {"Si37": -0.02, "Si55": 0.24, "N85": -0.47, "H92": 0.3, "mean of all atoms": 0.04}, "gap_eV": {"r²SCAN+rVV10": 1.96, "HSE06-D3(BJ)": 2.4}, "dipole_e_Å": 0.24}, {"state": "intermediate 1", "is": "a minimum", "energy_eV": 0.8, "lengths_Å": {"H92–Si37": 3.0, "N85–Si55": 2.02, "N85–H92": 1.03, "Si37–Si55": 2.7}}, {"state": "saddle 2", "is": "a saddle", "energy_eV": 1.1, "lengths_Å": {"H92–Si37": 1.93, "N85–Si55": 1.84, "N85–H92": 1.28, "Si37–Si55": 3.66}, "angles_deg": {"N85–H92–Si37": 167, "Si55–Si37–H92": 33, "H92–N85–Si55": 93, "Si37–Si55–N85": 60}, "imaginary_wavenumber_per_cm": 1073, "bonded_neighbours_Å": {"Si37": "Si46 2.35, Si44 2.36, Si34 2.38", "Si55": "H79 1.49, N85 1.84, Si54 2.35, Si50 2.37", "N85": "H93 1.02, H92 1.28, C86 1.44, Si55 1.84", "H92": "N85 1.28"}, "loewdin_charges_e": {"Si37": -0.21, "Si55": 0.52, "N85": -0.48, "H92": 0.17, "mean of all atoms": 0.04}, "gap_eV": {"r²SCAN+rVV10": 1.99, "HSE06-D3(BJ)": 2.42}, "dipole_e_Å": 0.44}, {"state": "the path's end", "is": "a minimum", "energy_eV": -0.07, "lengths_Å": {"H92–Si37": 1.5, "N85–Si55": 1.74, "N85–H92": 2.68, "Si37–Si55": 4.04}, "bonded_neighbours_Å": {"Si37": "H92 1.50, Si34 2.34, Si46 2.34, Si44 2.35", "Si55": "H79 1.49, N85 1.74, Si54 2.37, Si50 2.39", "N85": "H93 1.01, C86 1.39, Si55 1.74", "H92": "Si37 1.50"}, "loewdin_charges_e": {"Si37": 0.15, "Si55": 0.59, "N85": -0.59, "H92": -0.09, "mean of all atoms": 0.04}, "gap_eV": {"r²SCAN+rVV10": 2.05, "HSE06-D3(BJ)": 2.53}, "dipole_e_Å": -0.07}], "vibrations_at_its_top": {"method": "r²SCAN+rVV10, harmonic, with imaginary wavenumbers written as negative", "moving_atoms": "C6H8NSi", "zero_point_energy_less_the_reactants_eV": -0.09, "wavenumbers_per_cm": [3424, 3190, 3183, 3176, 3168, 3161, 2174, 1635, 1628, 1524, 1500, 1418, 1372, 1354, 1290, 1233, 1211, 1199, 1182, 1109, 1051, 1022, 1001, 977, 909, 851, 833, 818, 761, 754, 718, 706, 683, 627, 561, 497, 417, 397, 367, 302, 231, 178, 143, 112, 89, 41, 38, -1072]}, "positions_Å": {"saddle 2": "Si34 3.85 0.04 11.14; Si37 3.87 1.31 13.16; Si44 1.98 2.70 12.92; Si46 5.73 2.72 12.94; Si50 5.87 -1.54 14.98; Si54 1.75 -1.63 14.96; Si55 3.78 -1.03 15.98; H79 3.78 -1.59 17.36; N85 3.62 0.78 16.29; C86 4.33 1.41 17.36; C87 3.80 2.56 17.96; C88 4.53 3.22 18.94; C89 5.77 2.75 19.34; C90 6.27 1.59 18.77; C91 5.56 0.91 17.79; H92 3.86 1.07 15.07; H93 2.63 1.05 16.33; H94 2.84 2.93 17.65; H95 4.11 4.11 19.39; H96 6.34 3.28 20.10; H97 7.24 1.20 19.08; H98 5.96 0.00 17.37", "the path's end": "Si34 3.84 0.00 11.02; Si37 3.85 1.41 12.89; Si44 1.92 2.73 12.94; Si46 5.78 2.74 12.95; Si50 5.85 -1.52 15.04; Si54 1.79 -1.57 15.03; Si55 3.80 -0.99 16.14; H79 3.88 -1.93 17.31; N85 3.61 0.62 16.78; C86 4.43 1.26 17.70; C87 4.08 2.53 18.19; C88 4.92 3.19 19.08; C89 6.10 2.61 19.51; C90 6.44 1.34 19.05; C91 5.61 0.67 18.16; H92 3.85 0.53 14.10; H93 2.84 1.18 16.45; H94 3.16 2.99 17.87; H95 4.63 4.18 19.43; H96 6.76 3.14 20.19; H97 7.35 0.87 19.38; H98 5.89 -0.32 17.82"}}, {"sort": "coupling of its N–H with the face's Si–H, which frees H₂", "equation": "Si–H* + aniline → Si–NHPh* + H₂", "reacting_bonds": {"where_the_path's_search_began": "at a SiH bonded to three Si, with that group's own hydrogen", "bonds_to_form": ["H73–H93", "N85–Si49"], "bonds_to_break": ["Si49–H73", "N85–H93"]}, "outcome": "One saddle was found on the path.", "values": [{"quantity": "barrier, from the bound molecule to the highest saddle", "eV": {"r²SCAN+rVV10": 2.25, "HSE06-D3(BJ)": 2.26, "optB88-vdW": 2.26, "rev-vdW-DF2": 2.17, "ωB97M-V": 2.44, "r²SCAN+rVV10 in VASP": 2.25}, "agreement": "The slab's 5 methods with dispersion span 0.27 eV, or 12% of r²SCAN+rVV10's value."}, {"quantity": "energy of the highest saddle, from the reactants apart", "eV": {"r²SCAN+rVV10": 1.76, "HSE06-D3(BJ)": 1.68, "optB88-vdW": 1.64, "rev-vdW-DF2": 1.69, "ωB97M-V": 1.86, "r²SCAN+rVV10 in VASP": 1.75}, "agreement": "The slab's 5 methods with dispersion agree on the sign, and span 0.22 eV, or 13% of r²SCAN+rVV10's value."}, {"quantity": "reaction energy with all the products on the surface, from the reactants apart", "eV": {"r²SCAN+rVV10": -0.45, "HSE06-D3(BJ)": -0.49, "optB88-vdW": -0.6, "rev-vdW-DF2": -0.47, "ωB97M-V": -0.5, "r²SCAN+rVV10 in VASP": -0.47}, "agreement": "The slab's 5 methods with dispersion agree on the sign, and span 0.15 eV, or 33% of r²SCAN+rVV10's value."}, {"quantity": "reaction energy with the by-product in the gas, from the reactants apart", "eV": {"r²SCAN+rVV10": -0.4, "HSE06-D3(BJ)": -0.41, "optB88-vdW": -0.52, "rev-vdW-DF2": -0.41, "ωB97M-V": -0.42, "r²SCAN+rVV10 in VASP": -0.41}, "agreement": "The slab's 5 methods with dispersion agree on the sign, and span 0.12 eV, or 30% of r²SCAN+rVV10's value."}, {"quantity": "desorption energy of the by-product, which includes the surface's relaxation afterwards, with no barrier searched for", "eV": {"r²SCAN+rVV10": 0.05, "HSE06-D3(BJ)": 0.08, "optB88-vdW": 0.09, "rev-vdW-DF2": 0.07, "ωB97M-V": 0.07, "r²SCAN+rVV10 in VASP": 0.06}, "agreement": "The slab's 5 methods with dispersion agree on the sign, and span 0.04 eV, about a value near zero."}], "states": [{"state": "the saddle", "is": "a saddle", "energy_eV": 1.76, "lengths_Å": {"H73–H93": 1.01, "N85–Si49": 1.96, "Si49–H73": 1.84, "N85–H93": 1.32}, "angles_deg": {"Si49–H73–H93": 79, "N85–H93–H73": 141, "H73–Si49–N85": 71, "H93–N85–Si49": 69}, "imaginary_wavenumber_per_cm": 1420, "bonded_neighbours_Å": {"Si49": "H73 1.84, N85 1.96, Si58 2.34, Si56 2.38, Si46 2.41", "H73": "Si49 1.84", "N85": "H92 1.02, H93 1.32, C86 1.42, Si49 1.96", "H93": "N85 1.32"}, "loewdin_charges_e": {"Si49": 0.41, "H73": -0.18, "N85": -0.55, "H93": 0.23, "mean of all atoms": 0.04}, "gap_eV": {"r²SCAN+rVV10": 2.02, "HSE06-D3(BJ)": 2.45}, "dipole_e_Å": 0.33}, {"state": "the path's end", "is": "a minimum", "energy_eV": -0.45, "lengths_Å": {"H73–H93": 0.74, "N85–Si49": 1.74, "Si49–H73": 5.25, "N85–H93": 4.02}, "bonded_neighbours_Å": {"Si49": "N85 1.74, Si56 2.35, Si58 2.35, Si46 2.36", "H73": "H93 0.74", "N85": "H92 1.01, C86 1.39, Si49 1.74", "H93": "H73 0.74"}, "loewdin_charges_e": {"Si49": 0.48, "H73": 0.03, "N85": -0.58, "H93": 0.03, "mean of all atoms": 0.04}, "gap_eV": {"r²SCAN+rVV10": 1.97, "HSE06-D3(BJ)": 2.48}, "dipole_e_Å": -0.03}, {"state": "the surface after the step", "is": "a minimum", "lengths_Å": {"N85–Si49": 1.74}, "bonded_neighbours_Å": {"Si49": "N85 1.74, Si58 2.35, Si56 2.35, Si46 2.36", "N85": "H92 1.01, C86 1.39, Si49 1.74"}, "loewdin_charges_e": {"Si49": 0.48, "N85": -0.58, "mean of all atoms": 0.04}, "gap_eV": {"r²SCAN+rVV10": 1.96, "HSE06-D3(BJ)": 2.47}, "band_edges_from_the_vacuum_eV": {"r²SCAN+rVV10": {"highest_filled": -5.23, "lowest_empty": -3.27}, "HSE06-D3(BJ)": {"highest_filled": -5.56, "lowest_empty": -3.08}}, "dipole_e_Å": -0.03}]}], "rates": {"about": "Rates are by transition-state theory, from each named method's energies on r²SCAN+rVV10's structures, with a value for each temperature. The spread is the range of the methods' logarithms. rev-vdW-DF2 and optB88-vdW are close kin, so their agreement shows little. Gases are ideal, with their translation, rigid rotation, symmetry number and spin. Calculated vibrations are r²SCAN+rVV10's harmonic ones, of the whole molecule and of the surface's light atoms that it engages. A small imaginary one counts as real, and any under 50 cm⁻¹ is raised to that. Estimated vibrations come from a rule of ours, which turns a gas's rigid motions into soft vibrations and is fitted to calculated ones, so their prefactors are only typical ones. On 919 calculated states, most of them outside that fit, it misses the free energy's thermal part by 12% on average (about 13-fold in a rate at 280 °C), and by far more with bulky ligands, so it's shifted to match a like calculated state where there is one. Every site is taken to cover 0.2 nm², to match the calculated one, to ignore its neighbours and to trap each molecule that strikes it while it's empty. Desorption follows from that by detailed balance. “At once” marks a constant over kT/h, about 10¹³ s⁻¹, where this theory fails and no spread is given. A reaction's rate is how fast an unreacted site is converted for good, if that were its only reaction. A product can fall back until its by-product leaves, or until a further step uses it up, which is assumed to take a second. Only the time that a site spends unreacted is counted, so a rate can exceed that step's. The rate includes the wait for a molecule, so it can't exceed the collisions, and methods that all reach that limit may still differ on the barrier. Tunnelling, other conformers and a weakly bound molecule's free gliding are left out, so the spread isn't the whole error. These are single steps on an ideal face, and not rates of growth.", "celsius": [150, 250, 350, 450], "gas_pressure_Pa": 10, "log10_collisions_with_a_site_per_second": [4.4, 4.4, 4.3, 4.3], "the_whole_molecule": {"vibrations": "calculated", "entropy_of_adsorption_J_per_mol_K_at_250_C_and_1_bar": -160, "desorption": {"log10_prefactor_per_second_at_250_C": 16.5, "arrhenius_activation_energy_eV_at_250_C": {"r²SCAN+rVV10": 0.38, "rev-vdW-DF2": 0.37, "optB88-vdW": 0.5, "HSE06-D3(BJ)": 0.47, "ωB97M-V": 0.47}, "log10_rate_constant_per_second": {"r²SCAN+rVV10": [12.0, 12.9, "at once", "at once"], "rev-vdW-DF2": [12.1, 13.0, "at once", "at once"], "optB88-vdW": [10.5, 11.6, 12.4, 12.9], "HSE06-D3(BJ)": [10.9, 12.0, 12.7, "at once"], "ωB97M-V": [10.9, 12.0, 12.7, "at once"], "spread": [1.6, 1.4, null, null]}}, "log10_share_of_sites_taken_if_it_did_not_react": {"r²SCAN+rVV10": [-7.6, -8.5, -9.1, -9.5], "rev-vdW-DF2": [-7.7, -8.6, -9.2, -9.6], "optB88-vdW": [-6.0, -7.3, -8.1, -8.6], "HSE06-D3(BJ)": [-6.5, -7.6, -8.4, -8.9], "ωB97M-V": [-6.5, -7.6, -8.4, -8.9], "spread": [1.7, 1.3, 1.1, 1.0]}}, "reactions": [{"equation": "aniline → NHPh* + H*, by N–H scission, opening one of the face's Si–Si bonds", "note": "By r²SCAN+rVV10 at 250 °C its product mostly falls back, so its rate rests on the assumed further step, and would be higher if that is quicker.", "vibrations": "calculated", "over_its_transition_state_from_the_bound_molecule": {"log10_prefactor_per_second_at_250_C": 11.5, "arrhenius_activation_energy_eV_at_250_C": {"r²SCAN+rVV10": 1.46, "rev-vdW-DF2": 1.38, "optB88-vdW": 1.43, "HSE06-D3(BJ)": 1.46, "ωB97M-V": 1.57}, "log10_rate_constant_per_second": {"r²SCAN+rVV10": [-5.9, -2.6, -0.3, 1.3], "rev-vdW-DF2": [-5.0, -1.9, 0.3, 1.8], "optB88-vdW": [-5.6, -2.3, -0.1, 1.5], "HSE06-D3(BJ)": [-5.9, -2.6, -0.3, 1.3], "ωB97M-V": [-7.2, -3.7, -1.2, 0.5], "spread": [2.2, 1.8, 1.5, 1.3]}}, "log10_reverse_rate_constant_per_second": {"r²SCAN+rVV10": [-1.3, 1.4, 3.1, 4.4], "rev-vdW-DF2": [-0.5, 2.0, 3.7, 4.9], "optB88-vdW": [-1.7, 1.0, 2.9, 4.2], "HSE06-D3(BJ)": [0.0, 2.4, 4.0, 5.2], "ωB97M-V": [-3.3, -0.3, 1.7, 3.2], "spread": [3.3, 2.7, 2.3, 2.0]}, "log10_rate_of_first_reaching_its_product_per_site_per_second": {"r²SCAN+rVV10": [-13.5, -11.1, -9.4, -8.2], "rev-vdW-DF2": [-12.7, -10.5, -8.9, -7.8], "optB88-vdW": [-11.6, -9.6, -8.2, -7.1], "HSE06-D3(BJ)": [-12.4, -10.2, -8.7, -7.6], "ωB97M-V": [-13.7, -11.3, -9.6, -8.4], "spread": [2.1, 1.7, 1.4, 1.3]}, "log10_rate_per_site_per_second_if_it_were_the_only_reaction": {"r²SCAN+rVV10": [-13.5, -12.4, -12.5, -12.6], "rev-vdW-DF2": [-12.9, -12.5, -12.6, -12.6], "optB88-vdW": [-11.6, -10.6, -11.0, -11.3], "HSE06-D3(BJ)": [-12.8, -12.6, -12.7, -12.8], "ωB97M-V": [-13.7, -11.5, -11.4, -11.6], "spread": [2.1, 2.0, 1.7, 1.5]}}, {"equation": "Si–H* + aniline → Si–NHPh* + H₂", "vibrations": "calculated and estimated", "over_its_transition_state_from_the_bound_molecule": {"log10_prefactor_per_second_at_250_C": 11.5, "arrhenius_activation_energy_eV_at_250_C": {"r²SCAN+rVV10": 2.07, "rev-vdW-DF2": 1.99, "optB88-vdW": 2.08, "HSE06-D3(BJ)": 2.08, "ωB97M-V": 2.26}, "log10_rate_constant_per_second": {"r²SCAN+rVV10": [-13.2, -8.5, -5.3, -2.9], "rev-vdW-DF2": [-12.2, -7.7, -4.6, -2.4], "optB88-vdW": [-13.3, -8.5, -5.3, -3.0], "HSE06-D3(BJ)": [-13.3, -8.6, -5.4, -3.0], "ωB97M-V": [-15.5, -10.3, -6.8, -4.3], "spread": [3.3, 2.6, 2.2, 1.9]}}, "log10_reverse_rate_constant_per_second": {"r²SCAN+rVV10": [-12.5, -7.6, -4.3, -1.9], "rev-vdW-DF2": [-11.9, -7.1, -3.9, -1.5], "optB88-vdW": [-12.9, -7.9, -4.6, -2.1], "HSE06-D3(BJ)": [-12.0, -7.2, -4.0, -1.6], "ωB97M-V": [-14.3, -9.0, -5.5, -2.9], "spread": [2.4, 1.9, 1.6, 1.4]}, "desorption_of_its_by_product": "at once", "log10_chance_that_a_colliding_molecule_reacts_before_it_leaves": {"r²SCAN+rVV10": [-25.1, -21.3, -18.7, -16.8], "rev-vdW-DF2": [-24.3, -20.7, -18.1, -16.3], "optB88-vdW": [-23.7, -20.2, -17.7, -15.9], "HSE06-D3(BJ)": [-24.3, -20.6, -18.1, -16.2], "ωB97M-V": [-26.4, -22.3, -19.5, -17.5], "spread": [2.7, 2.1, 1.8, 1.6]}, "log10_rate_per_site_per_second_if_it_were_the_only_reaction": {"r²SCAN+rVV10": [-20.7, -16.9, -14.4, -12.5], "rev-vdW-DF2": [-19.9, -16.3, -13.8, -12.0], "optB88-vdW": [-19.3, -15.8, -13.4, -11.6], "HSE06-D3(BJ)": [-19.8, -16.2, -13.7, -11.9], "ωB97M-V": [-22.0, -18.0, -15.2, -13.2], "spread": [2.7, 2.2, 1.8, 1.6]}}]}, "run_times": ["relaxations with a learned potential, and not DFT, 2 runs (98 atoms): 1 to 71 s each on one shared H100.", "anneals by molecular dynamics, and relaxations with a learned potential, and not DFT, 3 runs (96 to 98 atoms): 22 to 57 s each on one shared H100.", "search for poses with the learned potential PET-MAD-S 1.6.0 and D3 (98 atoms): 1,457 s on 16 vCPUs (AMD EPYC).", "r²SCAN+rVV10 relaxation in our DFT code, with the learned potential PET-MAD choosing the steps, 11 runs (84 to 98 atoms): 37 to 155 s each on 16 vCPUs (AMD EPYC, Intel Xeon).", "r²SCAN+rVV10 single point in our DFT code, with a search for lower electronic states, 14 runs (84 to 98 atoms): 62 to 650 s each on 16 vCPUs (AMD EPYC, Intel Xeon).", "r²SCAN+rVV10 relaxation of a molecule in our DFT code, with the learned potential PET-MAD choosing the steps, 2 runs (2 to 14 atoms): 19 to 25 s each on 8 vCPUs (AMD EPYC, Intel Xeon).", "r²SCAN+rVV10 single point of a molecule in our DFT code, with a search for lower electronic states, 2 runs (2 to 14 atoms): 17 to 47 s each on 8 vCPUs (AMD EPYC).", "search for the step's paths with the learned potential PET-MAD and D3(BJ), 2 runs (98 atoms): 5,415 to 5,491 s each on 16 vCPUs (AMD EPYC).", "first guesses at the step's saddles with the learned potential PET-MAD and D3(BJ), 2 runs (98 atoms): 225 to 364 s each on 16 vCPUs (AMD EPYC, Intel Xeon).", "searches for saddles and their ends with a learned potential, and not DFT, 6 runs (98 atoms): 26 to 398 s each on one shared H100.", "checks of the proposed structures with the learned potential PET-MAD and D3(BJ), 2 runs (98 atoms): 146 to 163 s each on 8 vCPUs (AMD EPYC).", "r²SCAN+rVV10 search for saddles and their ends in our DFT code, with the learned potential PET-MAD choosing the steps, 2 runs (98 atoms): 484 to 997 s each on 32 vCPUs (AMD EPYC, Intel Xeon).", "rev-vdW-DF2 single point of a molecule in our DFT code, with a search for lower electronic states, 2 runs (2 to 14 atoms): 10 to 17 s each on 8 vCPUs (AMD EPYC).", "optB88-vdW single point of a molecule in our DFT code, with a search for lower electronic states, 2 runs (2 to 14 atoms): 9 to 16 s each on 8 vCPUs (AMD EPYC).", "HSE06-D3(BJ) single point of a molecule in our DFT code, with a search for lower electronic states, 2 runs (2 to 14 atoms): 9 to 32 s each on 8 vCPUs (AMD EPYC).", "ωB97M-V single point of a molecule in our DFT code, with a search for lower electronic states, 2 runs (2 to 14 atoms): 47 to 78 s each on 8 vCPUs (AMD EPYC, Intel Xeon).", "rev-vdW-DF2 single point in our DFT code, with a search for lower electronic states, 2 runs (84 to 98 atoms): 56 to 88 s each on 16 vCPUs (AMD EPYC, Intel Xeon).", "optB88-vdW single point in our DFT code, with a search for lower electronic states, 2 runs (84 to 98 atoms): 89 to 136 s each on 16 vCPUs (Intel Xeon).", "HSE06-D3(BJ) single point in our DFT code, with a search for lower electronic states, 2 runs (84 to 98 atoms): 251 to 364 s each on 16 vCPUs (AMD EPYC).", "ωB97M-V single point in our DFT code, with a search for lower electronic states, 2 runs (84 to 98 atoms): 1,958 to 2,050 s each on 16 vCPUs (Intel Xeon).", "rev-vdW-DF2 single points on 4 structures in our DFT code, with a search for lower electronic states, 2 runs (98 atoms): 273 to 626 s each on 16 vCPUs (AMD EPYC, Intel Xeon).", "optB88-vdW single points on 4 structures in our DFT code, with a search for lower electronic states, 2 runs (98 atoms): 208 to 217 s each on 16 vCPUs (AMD EPYC).", "HSE06-D3(BJ) single points on 4 structures in our DFT code, with a search for lower electronic states, 2 runs (98 atoms): 1,201 to 2,218 s each on 16 vCPUs (AMD EPYC, Intel Xeon).", "ωB97M-V single points on 4 structures in our DFT code, with a search for lower electronic states, 2 runs (98 atoms): 5,811 to 6,559 s each on 16 vCPUs (AMD EPYC).", "r²SCAN+rVV10 force constants by finite differences in our DFT code, 7 runs (84 to 98 atoms): 197 to 1,454 s each on 16 vCPUs (Intel Xeon).", "r²SCAN+rVV10 force constants by finite differences in our DFT code (14 atoms): 442 s on 8 vCPUs (AMD EPYC)."]}